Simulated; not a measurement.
{"defect": "a vacancy of O", "passivant": "F", "place": "0.2 Å into the amorphous InGaZnO₄ from interface 1, amorphous InGaZnO₄ under amorphous Al₂O₃", "stack": "amorphous Al₂O₃ on amorphous InGaZnO₄", "series": ["the passivants of one O vacancy (at O216, a vacancy of O) in a stack of amorphous Al₂O₃ on amorphous InGaZnO₄, by the passivant", "F at the O vacancy of amorphous InGaZnO₄ in a stack of amorphous Al₂O₃ on amorphous InGaZnO₄, by its depth at interface 1, amorphous InGaZnO₄ under amorphous Al₂O₃", "F, at the vacancy that O216 leaves in a stack of amorphous Al₂O₃ on amorphous InGa₃Zn₂O₈, and in stacks made from the same glass, by the channel's share of In among In and Ga"], "model": "The clean cell has 270 atoms and is 11.0 × 11.0 Å in the plane. It repeats 14 Å of amorphous InGaZnO₄ and 11 Å of amorphous Al₂O₃, with no vacuum. The periodic stack has 14 Å of amorphous InGaZnO₄ and 11 Å of amorphous Al₂O₃, with two abrupt interfaces and no hydrogen. Both glasses were melted and quenched together, with walls to keep their cations from mixing, on the learned potential NEP89, and then annealed on the learned potential PET-MAD, while a restraint kept the layers from polarising along the normal. This one was chosen from 8 that r²SCAN relaxed, by their energies, gaps, built-in fields and odd coordinations. r²SCAN aged it by keeping whichever of 630 local disturbances lowered it, and relaxed its atoms and its period at a fixed area. The disorder of so small a cell leaves a built-in field of about 0.4 V/nm in the amorphous InGaZnO₄, in r²SCAN. It is one model of many possible local structures.", "method": "Plane-wave PAW DFT in our DFT code, with waves that fade out about a cutoff of 510 eV and end at 561, the one k-point (¼, ¼, ¼) and 0.01 eV of Gaussian smearing. The meta-GGA r²SCAN and the screened hybrid HSE06 each relaxed all the atoms, at a fixed lattice. The learned potential PET-MAD, which knows no charge, relaxed 54 starts of the bare defect and 48 with the passivant, and proposed their forms. Rough neutral single points, and then the relaxed states' orbitals, suggested which charges could be stable with the Fermi level between about 0.0 and 4.2 eV on HSE06's scale below. No charge past ±4 was tried, nor past ±2 in a cell that differs from the clean one only by an O atom or an added H. r²SCAN relaxed the likeliest forms, and any that were built by rule, with the charge +2, +1 or 0 when bare and +1 or 0 with the passivant. In each charge that the bare defect or the passivated one held, it also relaxed any new form among the lowest two that another learned potential found from those forms and 32 or more distortions. For the bare and the passivated defect that search had two rounds, whose starts and forms are counted together, repeats included. The second had more and other distortions, and handed up to twice as many forms to r²SCAN. In the end, in the model of the images, one Gaussian and its dipole were replaced, unless that gave a lower energy, by three Gaussian charges of either sign, at the defect's centre and 4 Å above and below it, which add up to its own and are fitted to the far atoms' potential. The forms were then ranked again. HSE06 relaxed the lowest of them, and further starts. Each charge's lowest state was then solved again with a free spin and a search for lower electronic states. A charge counts only if it stays at the defect, and its periodic images are removed by this study's own solution of Komsa and Pasquarello's model for layered dielectrics. The single points are only of the charges that HSE06 holds. So small a cell can't show a shallow level. A layer's band edges are calculated apart, in the same functional on a k-mesh, and lined up by the potential at its inner atoms. They are the bulk material's, and lack a thin layer's confinement, though a monolayer's are those of the lone sheet. A crystal's have r²SCAN's shift from spin–orbit coupling, which nothing else has, and a glass's lie in the tails of its bands. No energy has vibrations or temperature.", "known_errors": "Against 10 measured activation energies of H₂'s reaction with dangling bonds and of the H's loss, with zero-point terms, HSE06 was 0.35 eV off on average (16% of their size). That missed our marks, but beat predicting no change between like cases. The others' mean misses were: HISS 0.36 eV (17%), r²SCAN 0.39 eV (18%). At the Si and Ge of a channel, its barriers counted from H₂ in the gas were on average 0.33 eV too low (21%), and its energies to free an H atom 0.48 eV too high (18%). Some of the measured barriers count from H₂ dissolved in the oxide, which could move that first error by 0.1 eV (6%) either way. Those are all in Si, SiGe, SiC or SiO₂, and no other material's, passivant's or step's energy was checked. r²SCAN's anharmonic X–H stretches were on average 2.6% from 12 measured ones, some of them on free surfaces. That failed our check, as it did no better between like cases than predicting no change. Against 10 measured levels of dangling bonds at Si and SiC under SiO₂, HSE06 was 0.58 eV off on average (28% of the gap). That failed our check, as it did no better between like cases than predicting no change. On Si its +1/0 levels were on average 0.31 eV too low (28%), and its 0/−1 levels 0.13 eV too high (12%). On SiC those of a C adatom over a second-layer C, which may not be the measured centre, were 2.01 eV too high (62%). Against 46 measured levels of main-group defects in bulk crystals, placed in the middle of such stacks' channels, HSE06 gave a value for 43, and was 0.13 eV off on average (7% of the gap). That missed our marks, but beat predicting no change between like cases. Against 24 measured levels of transition metals placed likewise, HSE06 was 0.18 eV off on average (13% of the gap). That passed our check. Against 9 measured levels in insulators, which are less surely assigned, HSE06 gave a value for 7, and was 0.54 eV off on average (8% of the insulator's calculated gap), mostly too low. That missed our marks, but beat predicting no change between like cases. Against 36 measured valence offsets at insulators, HSE06 was 0.73 eV off on average (36% of their size), mostly too low. That missed our marks, but beat predicting no change between like cases. HSE06's isotropic hyperfine couplings were a median of 22% from 9 measured ones. That missed our marks, but beat predicting no change between like cases. This stack's HSE06 barrier for holes from amorphous InGaZnO₄ into amorphous Al₂O₃, as a mean over its interfaces, is 1.21 eV (127%) under one laboratory's measurement, and has the opposite sign, so which side's band edge is the higher is probably wrong here. A 4×4 k-mesh moved r²SCAN's formation energies of seven defects by up to 0.03 eV (about 1%) in a stack on Si that is 12 Å wide, and a Si vacancy's by 0.18 eV (about 5%) in one of 11 Å. The search for forms had one round unless the method says two, and it can miss a lower one, above all in a glass. After one round, a harder search put some charge over 0.1 eV lower in r²SCAN in 18 of 70 random defects, by 0.55 eV on average (19% of those formation energies) and up to 1.3. After two, a third round did so in 8 of 50 others, by 0.47 eV on average (23% of those formation energies) and up to 1.0. A state with fewer than two unpaired electrons had our DFT code's light search for lower electronic states, and its standard one lowered none of 180 such states. In 139 defects, VASP's r²SCAN levels on the same structures differed by 0.02 eV on average (0.8% of the first layer's HSE06 gap). In 73 cases drawn at random, a wider search from another seed found a passivated form over 0.1 eV lower in r²SCAN for 21, by up to 3.44 eV (74% of its binding energy). In 69 cases, VASP's r²SCAN binding energy on the same structures differed by 0.03 eV on average (0.5%).", "notes": ["The lone interstitial: In HSE06's charge −1 it brings the new bonds Ga6–O258, In21–O75, In23–O237, In30–O237, In33–F271, In36–F271, Zn41–O237, Zn54–O75, Zn56–O224, Zn56–F271 and O82–Al176. Charge +1 is lower in part of the gap, with holes in a new bond between two of the stack's anions beside the F. At the valence edge only the ion is used, since such a glass can trap holes in that way by itself. In HSE06's charge −1 the stack has rebonded well beyond the defect, and an atom over 5 Å away has moved by over 1 Å. Its energy and levels include that rearrangement.", "In HSE06 the valence band of amorphous Al₂O₃ reaches into the gap of amorphous InGaZnO₄, to 0.39 eV, so a level or a Fermi level under that lies in that band.", "Bare: In r²SCAN charge +2 lies 0.15 eV lower, by its relaxation alone, once the defect has moved to a site nearby, which isn't counted here.", "Bare: No vacancy was annealed. An ionic glass can close up around an ionised one, so charge +2 may reach lower forms, which would raise its levels. In two bulk cells of amorphous IGZO, anneals gained 0.5 to 0.9 eV, though much of that may have been the glass's own ageing.", "Bare: A level within about 1 eV of an edge of amorphous InGaZnO₄ may be that of a carrier which the glass traps by itself, beside the defect.", "Bare: At a level outside the gap of amorphous InGaZnO₄, one of the two charges would in time give its carrier to those bands. It stays at the defect here, since this thin cell's gap is wider or its own atoms hold it.", "With the passivant: Other charges were tried only in r²SCAN, which gave none that HSE06 took up. This cell can't show a shallow level."], "conventions": "Edges, levels and orbitals count from each functional's own valence edge of amorphous InGaZnO₄, where that layer comes nearest to the bare defect, though a lone interstitial inside that layer counts from the edge at its own place. A built-in field makes that edge vary with depth, which moves any energy that changes the charge. A binding energy is what it takes to remove the passivant, and a reaction energy is negative where passivation gives energy off. An energy at an edge or at mid-gap has the Fermi level there in amorphous InGaZnO₄, and each defect in its lowest held charge. Atoms keep their numbers in the clean stack, added ones follow those, and z runs across the layers. Each near atom is at its periodic image nearest the defect, so a bond may cross the cell's edge. An IAO charge is an atom's charge in our DFT code's intrinsic atomic orbitals.", "band_edges_eV": {"HSE06": {"amorphous InGaZnO₄": {"valence": 0.0, "conduction": 2.62}, "amorphous Al₂O₃": {"valence": 0.39, "conduction": 5.83}}, "HISS": {"amorphous InGaZnO₄": {"valence": 0.0, "conduction": 3.55}, "amorphous Al₂O₃": {"valence": 0.32, "conduction": 6.83}}, "TASK": {"amorphous InGaZnO₄": {"valence": 0.0, "conduction": 2.47}, "amorphous Al₂O₃": {"valence": 0.29, "conduction": 6.41}}, "r²SCAN": {"amorphous InGaZnO₄": {"valence": 0.0, "conduction": 1.51}, "amorphous Al₂O₃": {"valence": 0.36, "conduction": 4.73}}}, "binding_energy_eV": {"against a free F atom": {"with both in charge +1": {"HSE06": 5.91, "HISS": 6.17, "r²SCAN": 6.13}, "at the valence edge": {"HSE06": 2.75, "HISS": 2.36, "r²SCAN": 3.95}, "at mid-gap": {"HSE06": 4.06, "HISS": 4.13, "r²SCAN": 4.71}, "at the conduction edge": {"HSE06": 5.37, "HISS": 5.32, "r²SCAN": 5.46}}, "against interstitial F, as found at one place 6.3 Å into the amorphous InGaZnO₄": {"at mid-gap, with that in its lowest charge, which in HSE06 is +1": {"HSE06": 1.74}}}, "reaction_energy_at_mid-gap_eV": {"exchanging atoms with F₂ molecules": {"HSE06": -3.29, "HISS": -3.49, "r²SCAN": -3.85}, "from HF, giving off 1/2 H₂": {"HSE06": -0.38, "HISS": -0.45, "r²SCAN": -1.03}}, "effect on the gap of amorphous InGaZnO₄": {"bare, it has the charge +2 across the gap, as a fixed charge or an ionised donor; with the passivant, it has the charge +1 across the gap, as a fixed charge or an ionised donor": ["HSE06", "r²SCAN"], "bare, it has a deep level in the gap; with the passivant, it has the charge +1 across the gap, as a fixed charge or an ionised donor": ["HISS"]}, "lowest_held_charges_as_the_Fermi_level_rises_through_that_gap": {"bare": {"HSE06": ["+2"], "HISS": ["+2", "0"], "TASK": ["+2", "0"], "r²SCAN": ["+2"]}, "passivated": {"HSE06": ["+1"], "HISS": ["+1"], "r²SCAN": ["+1"]}}, "charge_transition_levels_eV": {"bare": {"+2/+1, which are never the lowest together in HSE06": {"HSE06": 3.16, "HISS": 3.81, "TASK": 2.18, "r²SCAN": 2.18}, "+2/0": {"HSE06": 2.64, "HISS": 3.26, "TASK": 1.74, "r²SCAN": 1.7}, "+1/0, which are never the lowest together in HSE06": {"HSE06": 2.12, "HISS": 2.7, "TASK": 1.31, "r²SCAN": 1.23}}, "passivated": "No deep level was found."}, "agreement_of_the_functionals": {"spread_of_the_binding_energy_at_mid-gap": "0.65 eV, or 16% of HSE06's binding energy", "all_give_the_reaction_with_the_elements_one_sign": true, "all_give_one_effect_on_the_gap": false}, "bare_at_mid-gap_in_HSE06": [{"charge": "+2", "net_spin_moment_mu_B": 0, "atoms": [{"atom": "Ga11", "bonds_angstrom": {"O193": 1.777, "O106": 1.816, "O101": 1.883, "O264": 1.953}, "bond_angles_degrees": [85.1, 98.5, 103.3, 112.0, 124.3, 126.9], "iao_charge": 1.14, "iao_charge_in_the_clean_stack": 1.11}, {"atom": "Al179", "bonds_angstrom": {"O112": 1.732, "O134": 1.75, "O106": 1.793, "O62": 1.801}, "bond_angles_degrees": [95.5, 100.8, 101.9, 106.8, 115.6, 136.3], "iao_charge": 1.3, "iao_charge_in_the_clean_stack": 1.26}, {"atom": "Zn47", "bonds_angstrom": {"O246": 1.843, "O226": 1.965, "O266": 2.068, "O268": 2.097}, "bond_angles_degrees": [78.0, 88.2, 105.6, 111.3, 119.2, 134.7], "iao_charge": 1.53, "iao_charge_in_the_clean_stack": 1.54}, {"atom": "Zn44", "bonds_angstrom": {"O193": 1.899, "O74": 1.93, "O138": 2.016, "O104": 2.104}, "bond_angles_degrees": [85.8, 88.2, 93.9, 107.2, 133.5, 136.5], "iao_charge": 1.52, "iao_charge_in_the_clean_stack": 1.52}, {"atom": "O264", "bonds_angstrom": {"Al178": 1.825, "Ga14": 1.876, "Ga11": 1.953}, "bond_angles_degrees": [86.1, 123.8, 149.7], "iao_charge": -0.84, "iao_charge_in_the_clean_stack": -0.95}], "distances_across_the_defect_angstrom": {"Ga11–Al179": 3.37, "Al179–Zn47": 4.3, "Ga11–Zn47": 4.57}, "new_bonds_angstrom": {"Ga11–O264": 1.95, "Zn44–O104": 2.1, "Zn47–O268": 2.1}, "broken_bonds_angstrom": {"Zn44–O264": 2.93}, "largest_move_of_a_host_atom_angstrom": {"within 5 Å": 0.8, "beyond": 0.62}, "included_correction_for_periodic_images_eV": 0.33}], "passivated_in_HSE06": [{"charge": "+1", "net_spin_moment_mu_B": 0, "atoms": [{"atom": "F271", "bonds_angstrom": {"Ga11": 1.871, "Zn47": 2.116}, "bond_angles_degrees": [141.2], "iao_charge": -0.55}, {"atom": "O82", "bonds_angstrom": {"Al172": 1.886, "Al153": 1.925, "Al171": 1.976, "Al176": 2.209}, "bond_angles_degrees": [85.8, 91.5, 91.6, 92.5, 94.8, 175.3], "iao_charge": -0.87, "iao_charge_in_the_clean_stack": -0.87}, {"atom": "Al149", "bonds_angstrom": {"O105": 1.727, "O204": 1.742, "O130": 1.766, "O134": 1.783}, "bond_angles_degrees": [90.6, 101.2, 108.3, 113.4, 115.8, 125.8], "iao_charge": 1.31, "iao_charge_in_the_clean_stack": 1.29}], "new_bonds_angstrom": {"Ga11–F271": 1.87, "Zn47–O268": 2.21, "Zn47–F271": 2.12, "O82–Al176": 2.21}, "broken_bonds_angstrom": {"O82–Al149": 2.57}, "largest_move_of_a_host_atom_angstrom": {"within 5 Å": 0.4, "beyond": 0.26}, "included_correction_for_periodic_images_eV": 0.08, "near_atoms_angstrom": {"F271": [0.0, 0.0, 0.0], "Ga11": [0.36, -1.83, -0.14], "Zn47": [-1.51, 1.42, -0.42], "Al179": [2.4, 0.31, 0.23], "O106": [2.12, -1.47, 0.14], "O62": [1.84, 1.73, 1.16], "O101": [-0.28, -2.32, 1.54], "Al192": [0.24, 1.94, 2.02], "O266": [-0.16, 2.16, -1.81], "O226": [-1.44, 1.91, 1.53], "O215": [0.19, 0.3, 2.86], "Al164": [-1.01, -1.03, 2.61], "O112": [2.5, 0.7, -1.46], "O193": [-0.31, -2.57, -1.62], "O246": [-2.8, 0.5, -1.4], "O240": [-2.51, -0.36, 2.03], "Zn59": [1.91, 2.48, -1.89], "Al153": [-3.12, 1.27, 2.32], "O134": [4.0, 0.14, 0.98], "O204": [-4.5, -1.14, 0.49], "Al172": [-4.18, -1.24, 2.27], "Al171": [4.3, -0.19, 2.83], "O105": [-4.92, 1.83, -0.22], "Al149": [-5.49, 0.22, 0.05], "O82": [-4.87, 0.49, 2.52], "O130": [5.35, -0.02, -1.7], "Al176": [-4.45, 0.54, 4.69]}}], "charges_tried_and_not_held_with_the_passivant": {"r²SCAN": {"0": "an electron lay in the stack's own empty states, wholly or in part"}}, "run_times": ["r²SCAN relaxation in our DFT code, 57 runs (269 to 271 atoms): 71 to 733 s each on 16 vCPUs (AMD EPYC).", "search of the defect's forms with the learned potential PET-MAD, 6 runs (269 to 271 atoms): 233 to 718 s each on 16 vCPUs (AMD EPYC).", "r²SCAN single point with a search for lower states in our DFT code, 10 runs (269 to 271 atoms): 125 to 387 s each on 16 vCPUs (AMD EPYC).", "r²SCAN rough single points on the proposed forms in our DFT code, 10 runs (269 to 271 atoms): 24 to 159 s each on 16 vCPUs (AMD EPYC, Intel Xeon).", "relaxations with a learned potential, and not DFT, 12 runs (269 to 271 atoms): 7 to 19 s each on one shared H100.", "HSE06 relaxation in our DFT code, 6 runs (269 to 271 atoms): 19 to 38 s each on one H200.", "HSE06 single point with a search for lower states in our DFT code, 8 runs (269 to 271 atoms): 34 to 48 s each on one H200.", "HSE06 relaxation in our DFT code, 4 runs (269 to 271 atoms): 20 to 40 s each on one H100.", "HSE06 single point with a search for lower states in our DFT code (269 atoms): 41 s on one H100.", "HSE06 relaxation in our DFT code, 2 runs (270 to 271 atoms): 497 to 524 s each on 16 vCPUs (AMD EPYC).", "HISS single point with a search for lower states in our DFT code, 2 runs (269 atoms): 52 to 53 s each on one H200.", "HISS single point with a search for lower states in our DFT code, 3 runs (269 to 270 atoms): 55 to 71 s each on one H100.", "TASK single point with a search for lower states in our DFT code, 4 runs (269 to 270 atoms): 129 to 286 s each on 16 vCPUs (AMD EPYC, Intel Xeon)."]}